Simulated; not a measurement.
{"formula": "Ho5Re2O12", "space_group": "C2/m", "property": "lattice thermal conductivity", "of": {"temperature_K": 300}, "method": {"name": "harmonic phonons by finite displacements in r²SCAN", "program": "Our DFT code for the forces and phonopy 4.13 for the interpolation, with our own scripts for the force constants and sums"}, "notes": ["The electrons are smeared by 0.15 eV, which weakens any anomaly that comes from the Fermi surface.", "The k-points can move a metal's low modes far: in our tests a denser mesh raised one by half in one metal, and made a large imaginary one real in another.", "The spectrum is that of this magnetic state, and weak moments that the real metal lacks could hide an instability.", "r²SCAN can invent an imaginary mode in a magnetic metal: in our test it gave a stable ferromagnet (hcp Co) a large one, in two programs.", "Wavevectors q are in the reciprocal axes of the conventional cell.", "Our tests of these vibrations against measurement had no crystal with a partly filled 4f shell in the core.", "The values leave out spin–orbit coupling.", "The remaining notes are on the crystal's structure and ground state.", "Ho is calculated as trivalent, with its 4f electrons held in the core, so their moment and levels are left out. Its PAW file is pslibrary's, regenerated with an added f projector that was set by agreement with VASP.", "The ground state's band edges weren't searched for again with spin–orbit coupling, so its gap with that may be too wide. The ground state's two gaps alone don't show whether spin–orbit coupling has inverted the bands.", "The ground state's values with spin–orbit coupling are our DFT code's without it, plus the changes that VASP finds in r²SCAN, since our DFT code can't add it with our PAW files that hold 4f electrons in the core.", "r²SCAN can choose the wrong magnetic order, or give one to a crystal that really has none."], "caution": "Some of these results are doubtful; see the notes after them.", "values": {"conductivity_W_per_m_K": null}, "structure": {"cell": {"a": 12.307, "b": 5.594, "c": 7.457, "beta": 107.94}, "sites": [["Ho", "2a", 0, 0, 0], ["Ho", "4i", 0.3034, 0, 0.1413], ["Ho", "4i", 0.3143, 0, 0.6752], ["Re", "4h", 0, 0.2132, 0.5], ["O", "4i", -0.0013, 0, 0.7066], ["O", "4i", 0.4989, 0, 0.3224], ["O", "8j", 0.154, 0.2521, 0.0736], ["O", "8j", 0.1651, 0.2532, 0.5844]], "relaxed_in": "r²SCAN", "starting_structure": "a measured one from the Crystallography Open Database"}, "ground_state": {"method": "r²SCAN", "program": "our DFT code", "energy_above_hull_meV_per_atom": 0, "magnetic_order_without_4f_moments": "ferromagnetic", "kind_of_order_is_decided_in_this_method": false}, "notes_on_the_results": {"notes": ["No conductivity was calculated, since the Boltzmann equation needs every phonon to be real.", "Harmonic force constants are symmetric, but those from this crystal's frozen waves depart from that by up to 0.34 eV/Å², where under 0.01 is usual. So the waves' forces are unsound, perhaps because the electrons didn't keep one state as the atoms moved, and they don't show whether the crystal would distort. None of the spectrum's numbers counts as a value.", "The imaginary modes weren't calculated again with more k-points, although too few can make one where the bands are steep.", "There are imaginary modes at 4 of the 6 wavevectors that were calculated. The lowest calculated mode is 533i cm⁻¹ at q = (0, 0, 1/2). It has 98% of its kinetic energy on O. O moves furthest.", "The remaining notes are on the crystal's structure and ground state.", "The magnetic order is undecided, since the lowest states are too close to rank with confidence.", "In r²SCAN, a gap as narrow as this crystal's is often half the real one, or less."], "on_the_method": {"known_error": "This calculation's forces are unsound, so the errors that the method had in our tests don't apply to it."}}, "run_times": {"this_property": ["Our DFT code, r²SCAN single point, 150 runs (spin-polarised): from 40 s (19 atoms, 192 k-points) to 5.4 min (38 atoms, 96 k-points) on 16 vCPUs, summing to 7.0 h.", "phonopy, phonon spectrum and thermal properties from given force constants (19 atoms): 4 s on 4 vCPUs (AMD EPYC).", "phonopy, phonon density of states from given force constants (19 atoms): 2 s on 4 vCPUs (AMD EPYC).", "Together these used 113 vCPU-hours."]}}